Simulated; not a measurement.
{"conductor": "Au (fcc)", "boundary": "Σ3 (112)[1-10] symmetric tilt boundary", "disorientation_deg": 60.0, "series": ["The resistance of grain boundaries in Au (fcc): symmetric tilt about [1-10]", "The resistance of grain boundaries in Au (fcc): symmetric tilt about [-111]", "The resistance of grain boundaries in Au (fcc): the misorientation of the (111) twin, on other planes through [1-10]", "The resistance of the Σ3 (112)[1-10] symmetric tilt boundary in cubic conductors"], "method": "Landauer transmission at zero bias between two semi-infinite perfect crystals, from plane-wave PAW DFT in our DFT code, in r²SCAN, PBEsol, LAK (the meta-GGA of Lebeda, Aschebrock and Kümmel) and PBEsol+SOC (with spin–orbit coupling), all on one structure. The junction's potential comes from a slab of 62 atoms, with about 15 Å or more of each crystal, k-points that span 38 Å or more, a Gaussian smearing of 0.1 eV and no search for lower electronic states. Each crystal's potential comes from a bulk run of its own. The plane waves fade out smoothly around 420 eV in r²SCAN, 330 eV in PBEsol, 570 eV in LAK and 330 eV in PBEsol+SOC. The conductance per area, G, is averaged over the electrons' energies at 300 K, with the atoms at rest, and is summed over 1,188 inequivalent k-points in r²SCAN, which the program refined. With G₁ and G₂ the perfect crystals' ballistic conductances, the specific resistance is 1/G − (1/G₁ + 1/G₂)/2, a formula that takes the arriving electrons' directions to be randomised. 1 fΩ m² is 10⁻¹⁵ Ω m². In r²SCAN, PBEsol, LAK and PBEsol+SOC we left out the program's second self-consistent run, at 300 K and on refined k-points.", "structure_found_by": "The clean boundary is flat, ordered and at 0 K. 1,509 trials on interatomic potentials, ranked by the learned potential PET-MAD, proposed its forms. r²SCAN relaxed the best in a periodic bicrystal, whose boundaries are about 15 Å apart, and this is the lowest that ended soundly, or the simplest that ties with it. It was then set between two perfect crystals at r²SCAN's lattice, which were held at the offset of that bicrystal's grains, and r²SCAN relaxed the 22 Å between them again, in a slab with about 7 Å or more of each.", "tests": "On 15 ordered grain boundaries in 11 conductors, 25 Å of each crystal in the slab changed the resistance by at most 0.5%. Relaxing a region about 10 Å thicker around each of those boundaries changed its resistance by at most 2%. As a second code, SIESTA with TBtrans repeated 200 of our smaller ordered boundaries in PBEsol, on the same structures and by the same formula. Of those, 95 had a guest, and 183 were drawn at random. It gave no result on 2 more. Our DFT code's whole resistance differed from SIESTA's by a median 1.3%, and by at most 20%.", "lab_check": "This method missed its lab check. As a share of what measured polycrystals show for each boundary crossed, which is itself uncertain by up to twofold, the median resistance of clean coincidence boundaries was about 90% in Al, 20% in Cu and 20% in Ni. Against less certain measurements it was about 50% in Au and 80% in Mo. Aluminium's coherent twin resisted 9 times as much as in its one measurement, in each of two programs. Earlier studies by this method missed too, as real boundaries in bulk metals resisted more than the calculated ones.", "results": {"r²SCAN": {"specific_resistance_fOhm_m2": 0.195, "conductance_per_fOhm_m2": 0.7405, "perfect_crystal's_ballistic_conductance_per_fOhm_m2": 0.866, "percent_of_channels_reflected": 14.5, "program's_estimate_of_the_k_sum's_error_in_the_conductance_percent": 0.2}, "PBEsol": {"specific_resistance_fOhm_m2": 0.205, "conductance_per_fOhm_m2": 0.7347, "perfect_crystal's_ballistic_conductance_per_fOhm_m2": 0.865, "percent_of_channels_reflected": 15.0, "program's_estimate_of_the_k_sum's_error_in_the_conductance_percent": 0.2}, "LAK": {"specific_resistance_fOhm_m2": 0.186, "conductance_per_fOhm_m2": 0.7462, "perfect_crystal's_ballistic_conductance_per_fOhm_m2": 0.867, "percent_of_channels_reflected": 13.9, "program's_estimate_of_the_k_sum's_error_in_the_conductance_percent": 0.3}, "PBEsol+SOC": {"specific_resistance_fOhm_m2": 0.226, "conductance_per_fOhm_m2": 0.7236, "perfect_crystal's_ballistic_conductance_per_fOhm_m2": 0.865, "percent_of_channels_reflected": 16.3, "program's_estimate_of_the_k_sum's_error_in_the_conductance_percent": 0.3}}, "range_across_methods_as_percent_of_their_mean": 19.3, "resistivity_that_one_such_boundary_across_a_line_every_10_nm_would_add_uOhm_cm": {"r²SCAN": 1.95, "PBEsol": 2.05, "LAK": 1.86, "PBEsol+SOC": 2.26}, "copper_calculated_likewise": {"boundary": "Σ3 (112)[1-10] symmetric tilt boundary", "specific_resistance_fOhm_m2": {"r²SCAN": 0.105, "PBEsol": 0.104, "LAK": 0.109}, "this_boundary's_over_that": {"r²SCAN": 1.9, "PBEsol": 2.0, "LAK": 1.7}}, "the_boundary": {"about": "In r²SCAN, for the clean boundary in the periodic bicrystal. A bond joins atoms within 3.52 Å. An atom is disturbed if its neighbours lie, as a root mean square, over a tenth of the shortest bond from their places in either grain. So small an energy is sensitive to the k-points. ", "lattice_constants_A": [4.124, 4.124, 4.124], "energy_J_m2": 0.202, "excess_volume_A3_per_A2": 0.23, "repeat's_area_A2": 20.8, "the_boundary's_plane_is": "a glide plane", "disturbed_atoms_per_nm2": 28.8, "net_bonds_missing_per_nm2": 19.2, "shortest_distances_A": {"bicrystal": {"Au–Au": 2.81}, "bulk": {"Au–Au": 2.92}}}, "its_electrons": {"method": "r²SCAN", "percent_reflected_at_0.15_eV_below_the_Fermi_level_at_it_and_0.15_eV_above": [14, 14, 15], "least_and_most_Bader_charge_e": {"between_the_crystals": {"Au": [-0.01, 0.0]}, "in_the_lower_crystal": {"Au": 0.0}}}, "structure": {"repeat_in_the_plane_A": [[2.9164, 0.0, 0.0], [0.0, 7.1438, 0.0]], "lower_crystal": {"fills_the_heights_below_A": 3.483, "vectors_A": [[-2.9164, 0.0, 0.0], [0.0, -7.1438, 0.0], [1.4582, -2.3813, 0.8419]], "atoms_A": [["Au", 1.458, 1.786, 7.271]]}, "atoms_between_A": [["Au", 1.458, 4.164, 3.902], ["Au", 0.0, 1.785, 4.742], ["Au", 1.458, 6.545, 5.58], ["Au", 0.0, 4.163, 6.429], ["Au", 1.458, 1.783, 7.273], ["Au", 0.0, 6.55, 8.098], ["Au", 1.458, 4.152, 8.947], ["Au", 0.0, 1.789, 9.823], ["Au", 1.458, 6.552, 10.589], ["Au", 0.0, 4.159, 11.476], ["Au", 1.458, 1.857, 12.428], ["Au", 0.0, 6.615, 13.068], ["Au", 1.458, 4.321, 13.983], ["Au", 1.458, 0.749, 15.103], ["Au", 0.0, 3.043, 16.018], ["Au", 1.458, 5.428, 16.658], ["Au", 0.0, 0.587, 17.61], ["Au", 1.458, 2.98, 18.497], ["Au", 0.0, 5.361, 19.263], ["Au", 1.458, 0.58, 20.139], ["Au", 0.0, 2.978, 20.988], ["Au", 1.458, 5.355, 21.813], ["Au", 0.0, 0.591, 22.657], ["Au", 1.458, 2.973, 23.506], ["Au", 0.0, 5.357, 24.344], ["Au", 1.458, 0.592, 25.184]], "upper_crystal": {"fills_the_heights_above_A": 25.603, "vectors_A": [[2.9164, 0.0, 0.0], [0.0, 7.1438, 0.0], [-1.4582, 2.3813, 0.8419]], "atoms_A": [["Au", 1.458, 5.358, 21.814]]}}, "run_times": ["r²SCAN relaxation between two leads, in our DFT code (42 atoms): 45 s on 16 vCPUs (Intel Xeon).", "r²SCAN transmission in our DFT code (62 atoms): 815 s on 16 vCPUs (Intel Xeon).", "PBEsol transmission in our DFT code (62 atoms): 885 s on 16 vCPUs (Intel Xeon).", "LAK transmission in our DFT code (62 atoms): 5,482 s on 16 vCPUs (Intel Xeon).", "PBEsol+SOC transmission in our DFT code (62 atoms): 1,756 s on 32 vCPUs (AMD EPYC 9755)."]}